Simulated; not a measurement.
{"formula": "LaNiSn", "space_group": "C2/m", "property": "electric field gradients and quadrupole couplings", "method": {"name": "r²SCAN", "program": "our DFT code", "known_error": "In our tests on 74 crystals, 83 quadrupole couplings of various elements lay typically 10% from the measured ones, and within 25% four times in five, though small ones can be far off."}, "notes": ["The gradients are for atoms at rest. Vzz is the tensor's principal value of largest size. A coupling is the size of eQVzz/h, for the isotope's tabulated quadrupole moment Q (Stone, IAEA, INDC(NDS)-0833, 2021).", "Spin–orbit coupling is left out, which can move the gradients at and beside Sn. In our tests it moved some heavy elements' by next to nothing, and Bi's in Bi₂Se₃ by over half.", "The gradient at Ni is less sure than the known error says. In our repeats of gradients over 0.3 × 10²¹ V/m² that passed our other checks, our DFT code's and VASP's sizes differed by over a quarter at 17 of 48 sites of Ni and 12 of 44 of Ir, against 4% of all others."], "caution": "Some of these results are doubtful; see the notes after them.", "values": {"sites": {"La": {"Vzz_1e21_V_per_m2": 5.07, "asymmetry": 0.02, "Vzz_axis": "at 35° to its shortest bond (to Ni)", "isotope": "139La", "quadrupole_coupling_size_MHz": 25.2, "highest_NQR_line_MHz": 5.41}, "Ni": {"Vzz_1e21_V_per_m2": 7.04, "asymmetry": 0.46, "isotope": "61Ni", "quadrupole_coupling_size_MHz": 27.6, "highest_NQR_line_MHz": 14.3}, "Sn": {"Vzz_1e21_V_per_m2": 13.3, "asymmetry": 0.43}}}, "structure": {"cell": {"a": 11.869, "b": 4.363, "c": 5.433, "beta": 94.25}, "sites": [["La", "4i", 0.1183, 0, 0.3122], ["Ni", "4i", 0.2159, 0, 0.8771], ["Sn", "4i", 0.3959, 0, 0.1901]], "relaxed_in": "r²SCAN", "starting_structure": "a calculated one from the Alexandria database"}, "ground_state": {"method": "r²SCAN", "program": "our DFT code", "energy_above_hull_meV_per_atom": 14, "magnetic_order": "none"}, "notes_on_the_results": {"notes": ["At Ni and Sn, a coarser mesh of k-points may change the gradient by up to a quarter, or by 0.04 × 10²¹ V/m² where it is small.", "The remaining notes are on the crystal's structure and ground state.", "Another structure of this formula, one from the Materials Project in space group Pnma, lies 12 meV per atom below the crystal."]}, "run_times": {"this_property": ["Our DFT code, r²SCAN single point with electric field gradients, 2 runs (6 atoms): 15 s (1,440 k-points) and 43 s (2,940 k-points) on 16 vCPUs."]}}